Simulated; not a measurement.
{"formula": "Ca3Pt3Al", "space_group": "Cmcm", "property": "plasma frequency and Fermi velocity", "method": {"name": "r²SCAN", "program": "The DFT code and BoltzTraP2 26.3.1", "known_error": "In our tests on 28 metals, its plasma frequencies missed the measured ones by 13% in the median and were mostly too high, most of all in the magnets Fe and FeSn, at 1.7 and 2.6 times the measured."}, "notes": ["BoltzTraP2 interpolated the bands from 836 irreducible k-points. The sums over the Fermi surface are at 300 K, without spin–orbit coupling. The plasma frequency is Drude's, unscreened. All electrons are taken to have one mean free path λ, which isn't calculated. Correlations that make electrons heavier are left out."], "values": {"plasma_frequency_eV": 3.45, "rms_fermi_velocity_1e5_m_per_s": 5.05, "resistivity_times_mean_free_path_1e-16_ohm_m2": 22.8, "lowest_plasma_frequency_eV": 2.47, "highest_plasma_frequency_eV": 4.45, "resistivity_times_mean_free_path_along_best_axis_1e-16_ohm_m2": 15.8, "resistivity_times_mean_free_path_along_worst_axis_1e-16_ohm_m2": 35.7}, "structure": {"cell": {"a": 4.129, "b": 10.622, "c": 13.988}, "sites": [["Ca", "4c", 0, 0.0043, 0.25], ["Ca", "8f", 0, 0.2872, 0.1068], ["Pt", "4c", 0, 0.7064, 0.25], ["Pt", "8f", 0, 0.424, 0.5851], ["Al", "4a", 0, 0, 0]], "relaxed_in": "r²SCAN", "starting_structure": "a calculated one from the Alexandria database"}, "ground_state": {"method": "r²SCAN", "program": "dft", "energy_above_hull_meV_per_atom": 23, "magnetic_order": "none"}, "notes_on_the_results": {"notes": ["The plasma frequency is 4.45 eV along a, 3.12 along c and 2.47 along b, with a root mean square of 3.45. On their own k-mesh, these sums have 0.39 states per eV and atom at the Fermi level.", "The resistivity times λ is 15.8 × 10⁻¹⁶ Ω m² along a, 25.0 along c and 35.7 along b, with a harmonic mean of 22.8."]}, "run_times": {"this_property": ["r²SCAN single point with band energies, 7 runs (14 atoms, 160 k-points): from 15 s (bands at 60 k-points) to 37 s (bands at 320 k-points) on 16 vCPUs (AMD EPYC), summing to 3.2 min.", "BoltzTraP2, band interpolation and Boltzmann transport, 4 runs (14 atoms): from 4 s (8 bands, 60 irreducible k-points) to 9 s (9 bands, 836 irreducible k-points) on 4 vCPUs (AMD EPYC), summing to 25 s.", "Together these used 53 vCPU-minutes."]}}